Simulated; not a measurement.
{"series": "H, at the dangling bond that H156 leaves in a stack of Si₃N₄ on the polar faces of Al₀.₂₅Ga₀.₇₅N, and in stacks of the same bonding, by the channel's share of Al", "what_changes": "the channel's share of Al", "about": "These values are gathered from the members' own records, and the series may have further members that aren't given here. A pair of members is compared in the methods that have both. The methods disagree on it if two put it in opposite orders, each by more than any stated margin, and it's otherwise too close to tell if one is within that margin. Signs are counted likewise. A percentage is null where the mean size is within the margin. Agreement between methods doesn't show that they're right.", "quantities": [{"quantity": "the binding energy against the free atoms or radicals, in eV, with the Fermi level at mid-gap in the material that each member names", "methods_and_checks": [{"for": ["0%: a dangling bond on N, backed by two Si and one Ga, with GaN"], "about": "Plane-wave PAW DFT, with waves that fade out about a cutoff of 510 eV and end at 561, the one k-point (¼, ¼, ¼) and 0.01 eV of Gaussian smearing. The meta-GGA r²SCAN and the screened hybrid HSE06 each relaxed all the atoms, at a fixed lattice. The learned potential PET-MAD proposed the forms. Each defect is in its lowest held charge, and a group such as OH is whole unless a note says otherwise. A layer's band edges are calculated apart, in the same functional on a k-mesh, and lined up by the potential at its inner atoms. They are the bulk material's, and lack a thin layer's confinement, though a monolayer's are those of the lone sheet. A crystal's have r²SCAN's shift from spin–orbit coupling, which nothing else has, and a glass's lie in the tails of its bands. Against 10 measured activation energies of H₂'s reaction with dangling bonds and of the H's loss, with zero-point terms, HSE06 was 0.35 eV off on average (16% of their size). That missed our marks, but beat predicting no change between like cases. The others' mean misses were: HISS 0.36 eV (17%), r²SCAN 0.39 eV (18%). At the Si and Ge of a channel, its barriers counted from H₂ in the gas were on average 0.33 eV too low (21%), and its energies to free an H atom 0.48 eV too high (18%). Some of the measured barriers count from H₂ dissolved in the oxide, which could move that first error by 0.1 eV (6%) either way. Those are all in Si, SiGe, SiC or SiO₂, and no other material's, passivant's or step's energy was checked. r²SCAN's anharmonic X–H stretches were on average 2.6% from 12 measured ones, some of them on free surfaces. That failed our check, as it did no better between like cases than predicting no change. Against 10 measured levels of dangling bonds at Si and SiC under SiO₂, HSE06 was 0.58 eV off on average (28% of the gap). That failed our check, as it did no better between like cases than predicting no change. On Si its +1/0 levels were on average 0.31 eV too low (28%), and its 0/−1 levels 0.13 eV too high (12%). On SiC those of a C adatom over a second-layer C, which may not be the measured centre, were 2.01 eV too high (62%). On the hollow site, which was tried afterwards, its +1/0 level was 0.43 eV too low (13%), and its 0/−1 level 0.92 eV too high (28%). Against 46 measured levels of main-group defects in bulk crystals, placed in the middle of such stacks' channels, HSE06 gave a value for 43, and was 0.13 eV off on average (7% of the gap). That missed our marks, but beat predicting no change between like cases. Against 24 measured levels of transition metals placed likewise, HSE06 was 0.18 eV off on average (13% of the gap). That passed our check. Against 9 measured levels in insulators, which are less surely assigned, HSE06 gave a value for 7, and was 0.54 eV off on average (8% of the insulator's calculated gap), mostly too low. That missed our marks, but beat predicting no change between like cases. Against 36 measured valence offsets at insulators, HSE06 was 0.73 eV off on average (36% of their size), mostly too low. That missed our marks, but beat predicting no change between like cases. HSE06's isotropic hyperfine couplings were a median of 22% from 9 measured ones. That missed our marks, but beat predicting no change between like cases. For Si₃N₄ on the polar faces of GaN, the HSE06 barrier for holes from amorphous Si₃N₄ into GaN, at its (0001) face, is 0.10 eV (23%) over the median of 4 laboratories' measurements, which span 1.6 eV. For Si₃N₄ on the polar faces of GaN, the HSE06 barrier for holes from GaN into amorphous Si₃N₄, at its (000-1) face, is 0.51 eV (11% of the latter layer's calculated gap) under the median of 2 laboratories' measurements. At the nitride's K centre (a dangling bond on Si with three N behind it), HSE06 had the neutral's spin on that Si, as measured, at 6 of 6 sites, and the measured negative U at 2 of 6 sites (with no value at 1). The mean of its two levels was 1.22 eV too low (27% of the gap). This is no independent check. "}, {"for": ["25%: a dangling bond on N, backed by two Si and one Ga, with Al₀.₂₅Ga₀.₇₅N"], "about": "Plane-wave PAW DFT, with waves that fade out about a cutoff of 510 eV and end at 561, the one k-point (¼, ¼, ¼) and 0.01 eV of Gaussian smearing. The meta-GGA r²SCAN and the screened hybrid HSE06 each relaxed all the atoms, at a fixed lattice. The learned potential PET-MAD proposed the forms. Each defect is in its lowest held charge, and a group such as OH is whole unless a note says otherwise. A layer's band edges are calculated apart, in the same functional on a k-mesh, and lined up by the potential at its inner atoms. They are the bulk material's, and lack a thin layer's confinement, though a monolayer's are those of the lone sheet. A crystal's have r²SCAN's shift from spin–orbit coupling, which nothing else has, and a glass's lie in the tails of its bands. Against 10 measured activation energies of H₂'s reaction with dangling bonds and of the H's loss, with zero-point terms, HSE06 was 0.35 eV off on average (16% of their size). That missed our marks, but beat predicting no change between like cases. The others' mean misses were: HISS 0.36 eV (17%), r²SCAN 0.39 eV (18%). At the Si and Ge of a channel, its barriers counted from H₂ in the gas were on average 0.33 eV too low (21%), and its energies to free an H atom 0.48 eV too high (18%). Some of the measured barriers count from H₂ dissolved in the oxide, which could move that first error by 0.1 eV (6%) either way. Those are all in Si, SiGe, SiC or SiO₂, and no other material's, passivant's or step's energy was checked. r²SCAN's anharmonic X–H stretches were on average 2.6% from 12 measured ones, some of them on free surfaces. That failed our check, as it did no better between like cases than predicting no change. Against 10 measured levels of dangling bonds at Si and SiC under SiO₂, HSE06 was 0.58 eV off on average (28% of the gap). That failed our check, as it did no better between like cases than predicting no change. On Si its +1/0 levels were on average 0.31 eV too low (28%), and its 0/−1 levels 0.13 eV too high (12%). On SiC those of a C adatom over a second-layer C, which may not be the measured centre, were 2.01 eV too high (62%). On the hollow site, which was tried afterwards, its +1/0 level was 0.43 eV too low (13%), and its 0/−1 level 0.92 eV too high (28%). Against 46 measured levels of main-group defects in bulk crystals, placed in the middle of such stacks' channels, HSE06 gave a value for 43, and was 0.13 eV off on average (7% of the gap). That missed our marks, but beat predicting no change between like cases. Against 24 measured levels of transition metals placed likewise, HSE06 was 0.18 eV off on average (13% of the gap). That passed our check. Against 9 measured levels in insulators, which are less surely assigned, HSE06 gave a value for 7, and was 0.54 eV off on average (8% of the insulator's calculated gap), mostly too low. That missed our marks, but beat predicting no change between like cases. Against 36 measured valence offsets at insulators, HSE06 was 0.73 eV off on average (36% of their size), mostly too low. That missed our marks, but beat predicting no change between like cases. HSE06's isotropic hyperfine couplings were a median of 22% from 9 measured ones. That missed our marks, but beat predicting no change between like cases. For Si₃N₄ on the polar faces of Al₀.₂₅Ga₀.₇₅N, the HSE06 barrier for holes from Al₀.₂₅Ga₀.₇₅N into amorphous Si₃N₄, at its (0001) face, is 0.83 eV (19% of the latter layer's calculated gap) under one laboratory's measurement. For Si₃N₄ on the polar faces of Al₀.₂₅Ga₀.₇₅N, the HSE06 barrier for electrons from Al₀.₂₅Ga₀.₇₅N into amorphous Si₃N₄, at its (0001) face, is 0.70 eV (94%) over one laboratory's measurement. At the nitride's K centre (a dangling bond on Si with three N behind it), HSE06 had the neutral's spin on that Si, as measured, at 6 of 6 sites, and the measured negative U at 2 of 6 sites (with no value at 1). The mean of its two levels was 1.22 eV too low (27% of the gap). This is no independent check. "}], "members": [{"member": "0%: a dangling bond on N, backed by two Si and one Ga, with GaN", "note": "At mid-gap HSE06 has the charge −1 when bare, and 0 with the passivant. ", "HSE06": 3.96, "HISS": 4.02, "r²SCAN": 3.81}, {"member": "25%: a dangling bond on N, backed by two Si and one Ga, with Al₀.₂₅Ga₀.₇₅N", "note": "At mid-gap HSE06 has the charge −1 when bare, and 0 with the passivant. ", "HSE06": 3.88, "HISS": 3.94, "r²SCAN": 3.72}], "agreement": {"margin": 0.05, "all methods": {"on_each_member's_sign": {"agree": 2, "disagree": 0}, "on_each_pair's_order": {"agree": 1, "disagree": 0}}, "HISS against HSE06": {"on_each_member's_sign": {"agree": 2, "disagree": 0}, "on_each_pair's_order": {"agree": 1, "disagree": 0}, "mean_difference": 0.06, "mean_absolute_difference_as_percent_of_the_mean_size": 1.5, "mean_absolute_difference_in_changes_between_members_as_percent_of_their_mean_size": 0.0}, "r²SCAN against HSE06": {"on_each_member's_sign": {"agree": 2, "disagree": 0}, "on_each_pair's_order": {"agree": 1, "disagree": 0}, "mean_difference": -0.155, "mean_absolute_difference_as_percent_of_the_mean_size": 4.0, "mean_absolute_difference_in_changes_between_members_as_percent_of_their_mean_size": 12.5}}}, {"quantity": "the energy that passivation takes up, in eV, with atoms exchanged with their elements and the Fermi level at mid-gap in the material that each member names", "methods_and_checks": [{"for": ["0%: a dangling bond on N, backed by two Si and one Ga, with GaN"], "about": "Plane-wave PAW DFT, with waves that fade out about a cutoff of 510 eV and end at 561, the one k-point (¼, ¼, ¼) and 0.01 eV of Gaussian smearing. The meta-GGA r²SCAN and the screened hybrid HSE06 each relaxed all the atoms, at a fixed lattice. The learned potential PET-MAD proposed the forms. Each defect is in its lowest held charge, and a group such as OH is whole unless a note says otherwise. A layer's band edges are calculated apart, in the same functional on a k-mesh, and lined up by the potential at its inner atoms. They are the bulk material's, and lack a thin layer's confinement, though a monolayer's are those of the lone sheet. A crystal's have r²SCAN's shift from spin–orbit coupling, which nothing else has, and a glass's lie in the tails of its bands. Against 10 measured activation energies of H₂'s reaction with dangling bonds and of the H's loss, with zero-point terms, HSE06 was 0.35 eV off on average (16% of their size). That missed our marks, but beat predicting no change between like cases. The others' mean misses were: HISS 0.36 eV (17%), r²SCAN 0.39 eV (18%). At the Si and Ge of a channel, its barriers counted from H₂ in the gas were on average 0.33 eV too low (21%), and its energies to free an H atom 0.48 eV too high (18%). Some of the measured barriers count from H₂ dissolved in the oxide, which could move that first error by 0.1 eV (6%) either way. Those are all in Si, SiGe, SiC or SiO₂, and no other material's, passivant's or step's energy was checked. r²SCAN's anharmonic X–H stretches were on average 2.6% from 12 measured ones, some of them on free surfaces. That failed our check, as it did no better between like cases than predicting no change. Against 10 measured levels of dangling bonds at Si and SiC under SiO₂, HSE06 was 0.58 eV off on average (28% of the gap). That failed our check, as it did no better between like cases than predicting no change. On Si its +1/0 levels were on average 0.31 eV too low (28%), and its 0/−1 levels 0.13 eV too high (12%). On SiC those of a C adatom over a second-layer C, which may not be the measured centre, were 2.01 eV too high (62%). On the hollow site, which was tried afterwards, its +1/0 level was 0.43 eV too low (13%), and its 0/−1 level 0.92 eV too high (28%). Against 46 measured levels of main-group defects in bulk crystals, placed in the middle of such stacks' channels, HSE06 gave a value for 43, and was 0.13 eV off on average (7% of the gap). That missed our marks, but beat predicting no change between like cases. Against 24 measured levels of transition metals placed likewise, HSE06 was 0.18 eV off on average (13% of the gap). That passed our check. Against 9 measured levels in insulators, which are less surely assigned, HSE06 gave a value for 7, and was 0.54 eV off on average (8% of the insulator's calculated gap), mostly too low. That missed our marks, but beat predicting no change between like cases. Against 36 measured valence offsets at insulators, HSE06 was 0.73 eV off on average (36% of their size), mostly too low. That missed our marks, but beat predicting no change between like cases. HSE06's isotropic hyperfine couplings were a median of 22% from 9 measured ones. That missed our marks, but beat predicting no change between like cases. For Si₃N₄ on the polar faces of GaN, the HSE06 barrier for holes from amorphous Si₃N₄ into GaN, at its (0001) face, is 0.10 eV (23%) over the median of 4 laboratories' measurements, which span 1.6 eV. For Si₃N₄ on the polar faces of GaN, the HSE06 barrier for holes from GaN into amorphous Si₃N₄, at its (000-1) face, is 0.51 eV (11% of the latter layer's calculated gap) under the median of 2 laboratories' measurements. At the nitride's K centre (a dangling bond on Si with three N behind it), HSE06 had the neutral's spin on that Si, as measured, at 6 of 6 sites, and the measured negative U at 2 of 6 sites (with no value at 1). The mean of its two levels was 1.22 eV too low (27% of the gap). This is no independent check. "}, {"for": ["25%: a dangling bond on N, backed by two Si and one Ga, with Al₀.₂₅Ga₀.₇₅N"], "about": "Plane-wave PAW DFT, with waves that fade out about a cutoff of 510 eV and end at 561, the one k-point (¼, ¼, ¼) and 0.01 eV of Gaussian smearing. The meta-GGA r²SCAN and the screened hybrid HSE06 each relaxed all the atoms, at a fixed lattice. The learned potential PET-MAD proposed the forms. Each defect is in its lowest held charge, and a group such as OH is whole unless a note says otherwise. A layer's band edges are calculated apart, in the same functional on a k-mesh, and lined up by the potential at its inner atoms. They are the bulk material's, and lack a thin layer's confinement, though a monolayer's are those of the lone sheet. A crystal's have r²SCAN's shift from spin–orbit coupling, which nothing else has, and a glass's lie in the tails of its bands. Against 10 measured activation energies of H₂'s reaction with dangling bonds and of the H's loss, with zero-point terms, HSE06 was 0.35 eV off on average (16% of their size). That missed our marks, but beat predicting no change between like cases. The others' mean misses were: HISS 0.36 eV (17%), r²SCAN 0.39 eV (18%). At the Si and Ge of a channel, its barriers counted from H₂ in the gas were on average 0.33 eV too low (21%), and its energies to free an H atom 0.48 eV too high (18%). Some of the measured barriers count from H₂ dissolved in the oxide, which could move that first error by 0.1 eV (6%) either way. Those are all in Si, SiGe, SiC or SiO₂, and no other material's, passivant's or step's energy was checked. r²SCAN's anharmonic X–H stretches were on average 2.6% from 12 measured ones, some of them on free surfaces. That failed our check, as it did no better between like cases than predicting no change. Against 10 measured levels of dangling bonds at Si and SiC under SiO₂, HSE06 was 0.58 eV off on average (28% of the gap). That failed our check, as it did no better between like cases than predicting no change. On Si its +1/0 levels were on average 0.31 eV too low (28%), and its 0/−1 levels 0.13 eV too high (12%). On SiC those of a C adatom over a second-layer C, which may not be the measured centre, were 2.01 eV too high (62%). On the hollow site, which was tried afterwards, its +1/0 level was 0.43 eV too low (13%), and its 0/−1 level 0.92 eV too high (28%). Against 46 measured levels of main-group defects in bulk crystals, placed in the middle of such stacks' channels, HSE06 gave a value for 43, and was 0.13 eV off on average (7% of the gap). That missed our marks, but beat predicting no change between like cases. Against 24 measured levels of transition metals placed likewise, HSE06 was 0.18 eV off on average (13% of the gap). That passed our check. Against 9 measured levels in insulators, which are less surely assigned, HSE06 gave a value for 7, and was 0.54 eV off on average (8% of the insulator's calculated gap), mostly too low. That missed our marks, but beat predicting no change between like cases. Against 36 measured valence offsets at insulators, HSE06 was 0.73 eV off on average (36% of their size), mostly too low. That missed our marks, but beat predicting no change between like cases. HSE06's isotropic hyperfine couplings were a median of 22% from 9 measured ones. That missed our marks, but beat predicting no change between like cases. For Si₃N₄ on the polar faces of Al₀.₂₅Ga₀.₇₅N, the HSE06 barrier for holes from Al₀.₂₅Ga₀.₇₅N into amorphous Si₃N₄, at its (0001) face, is 0.83 eV (19% of the latter layer's calculated gap) under one laboratory's measurement. For Si₃N₄ on the polar faces of Al₀.₂₅Ga₀.₇₅N, the HSE06 barrier for electrons from Al₀.₂₅Ga₀.₇₅N into amorphous Si₃N₄, at its (0001) face, is 0.70 eV (94%) over one laboratory's measurement. At the nitride's K centre (a dangling bond on Si with three N behind it), HSE06 had the neutral's spin on that Si, as measured, at 6 of 6 sites, and the measured negative U at 2 of 6 sites (with no value at 1). The mean of its two levels was 1.22 eV too low (27% of the gap). This is no independent check. "}], "members": [{"member": "0%: a dangling bond on N, backed by two Si and one Ga, with GaN", "note": "At mid-gap HSE06 has the charge −1 when bare, and 0 with the passivant. ", "HSE06": -1.69, "HISS": -1.75, "r²SCAN": -1.47}, {"member": "25%: a dangling bond on N, backed by two Si and one Ga, with Al₀.₂₅Ga₀.₇₅N", "note": "At mid-gap HSE06 has the charge −1 when bare, and 0 with the passivant. ", "HSE06": -1.62, "HISS": -1.68, "r²SCAN": -1.39}], "agreement": {"margin": 0.05, "all methods": {"on_each_member's_sign": {"agree": 2, "disagree": 0}, "on_each_pair's_order": {"agree": 1, "disagree": 0}}, "HISS against HSE06": {"on_each_member's_sign": {"agree": 2, "disagree": 0}, "on_each_pair's_order": {"agree": 1, "disagree": 0}, "mean_difference": -0.06, "mean_absolute_difference_as_percent_of_the_mean_size": 3.6, "mean_absolute_difference_in_changes_between_members_as_percent_of_their_mean_size": 0.0}, "r²SCAN against HSE06": {"on_each_member's_sign": {"agree": 2, "disagree": 0}, "on_each_pair's_order": {"agree": 1, "disagree": 0}, "mean_difference": 0.225, "mean_absolute_difference_as_percent_of_the_mean_size": 13.6, "mean_absolute_difference_in_changes_between_members_as_percent_of_their_mean_size": 14.3}}}]}